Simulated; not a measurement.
{"formula": "Fe7Zn", "space_group": "I4/mmm", "property": "plasma frequency and Fermi velocity", "method": {"name": "r²SCAN", "program": "The DFT code and BoltzTraP2 26.3.1", "known_error": "In our tests on 28 metals, its plasma frequencies missed the measured ones by 13% in the median and were mostly too high, most of all in the magnets Fe and FeSn, at 1.7 and 2.6 times the measured."}, "notes": ["BoltzTraP2 interpolated the bands from 525 irreducible k-points. The sums over the Fermi surface are at 300 K, without spin–orbit coupling. The plasma frequency is Drude's, unscreened. All electrons are taken to have one mean free path λ, which isn't calculated. Correlations that make electrons heavier are left out.", "These are the figures of the magnetic order that is given, and can change much with that order.", "The remaining notes are on the crystal's structure and ground state.", "r²SCAN puts the magnetic metals Cr, Fe and Co too low in energy beside many of their compounds, so one that has been made can seem unstable, most of all where that element is among its competing phases.", "r²SCAN can give a metal moments that are too large, or that the real one lacks, and can choose the wrong order."], "structure": {"cell": {"a": 4.057, "c": 11.558}, "sites": [["Fe", "2a", 0, 0, 0], ["Fe", "4e", 0, 0, 0.2491], ["Fe", "8g", 0, 0.5, 0.1269], ["Zn", "2b", 0, 0, 0.5]], "relaxed_in": "r²SCAN", "starting_structure": "a calculated one from the Alexandria database"}, "values": {"plasma_frequency_eV": 4.9, "rms_fermi_velocity_1e5_m_per_s": 4.17, "resistivity_times_mean_free_path_1e-16_ohm_m2": 11.2, "lowest_plasma_frequency_eV": 4.84, "highest_plasma_frequency_eV": 4.92, "resistivity_times_mean_free_path_along_best_axis_1e-16_ohm_m2": 10.8, "resistivity_times_mean_free_path_along_worst_axis_1e-16_ohm_m2": 12.2, "spin_polarisation_of_current_percent": 60}, "ground_state": {"method": "r²SCAN", "program": "dft", "energy_above_hull_meV_per_atom": 18, "magnetic_order": "ferromagnetic"}, "notes_on_the_results": {"notes": ["The plasma frequency is 4.92 eV in the ab plane and 4.84 along c, with a root mean square of 4.90.", "The resistivity times λ is 10.8 × 10⁻¹⁶ Ω m² in the ab plane and 12.2 along c, with a harmonic mean of 11.2.", "The mean plasma frequency is 4.38 eV for the majority spin and 2.20 eV for the minority spin, which add in squares. In these sums the two spins have 0.13 and 0.50 states per eV and atom, with root-mean-square velocities of 8.21 and 2.10 × 10⁵ m/s. With one relaxation time, the current's spin polarisation is 60%, in favour of the majority spin."]}, "run_times": {"this_property": ["r²SCAN single point with band energies, 6 runs (8 atoms, 864 k-points, spin-polarised): from 10 s (bands at 87 k-points) to 26 s (bands at 320 k-points) on 16 vCPUs (AMD EPYC), summing to 1.9 min.", "BoltzTraP2, band interpolation and Boltzmann transport, 3 runs (8 atoms, 14 bands): from 20 s (525 irreducible k-points) to 28 s (187 irreducible k-points) on 4 vCPUs (AMD EPYC), summing to 74 s.", "Together these used 36 vCPU-minutes."]}}